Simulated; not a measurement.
{"formula": "KRe2O4F7", "space_group": "P2/c", "property": "one free layer's structure and bands, and the energy to peel it off the crystal", "method": {"name": "r²SCAN+rVV10, with HSE06 for the gap that is marked so", "program": "dft", "known_error": "In our tests its exfoliation energies lay within the wide scatter of measurements for three crystals and 35% under the one measurement for a fourth, the gaps of 11 monolayers were on average a fifth narrower than tunnelling spectra give on a substrate (which itself narrows them), and the ionisation energies of three dichalcogenides were within 0.15 eV of the usual values on a substrate, so that with the narrow gaps their affinities came out 0.4 to 0.6 eV too large, while wide-gap BN's ionisation energy was 1.5 eV too small. Those tests were all without HSE06."}, "notes": ["X lies along the layer's a, and Y along its b.", "The layer's other figures leave out spin–orbit coupling.", "The shortest contact between the crystal's layers is O–F.", "The layer was relaxed with about 14 Å of vacuum between its images, keeping its symmetry, and wasn't tested for distortions or unstable vibrations. Its cell is converged to about 0.3% by its stress, with any steps made between relaxations in fixed cells.", "The space group and the ground state are the bulk crystal's, as are the sizes of the errors in the later notes, though their warnings about the method hold for the layer too.", "The remaining notes are on the crystal's structure and ground state.", "The gap of a halide in r²SCAN+rVV10 is typically 25 to 35% too narrow, by our tests."], "caution": "Some of these results are doubtful; see the notes after them.", "values": {"exfoliation_energy_meV_per_Å2": 18.8, "exfoliation_energy_meV_per_atom": 36, "layer_band_gap_eV": 3.82, "layer_gap_is_direct": null, "layer_least_direct_gap_eV": 3.83, "layer_least_direct_gap_at": "X", "layer_band_gap_hse06_eV": 5.09, "layer_band_gap_with_spin_orbit_eV": 3.74, "layer_ionisation_energy_eV": 9.34, "layer_electron_affinity_eV": 5.51, "layer_magnetic_order": "none", "layer_thickness_between_outermost_nuclei_Å": 7.13, "layer_strain_when_freed_percent": {"least": -0.9, "greatest": -0.3}, "layer_spacing_in_the_crystal_Å": 7.17, "shortest_contact_between_layers_Å": 2.88}, "structure": {"free_layer": {"layer_group_in_its_standard_setting": "p211", "cell": {"a": 4.917, "b": 5.367, "gamma": 90.0}, "columns": ["element", "x", "y", "height_Å"], "atoms": [["K", 0.1431, 0.0, 0.0], ["Re", 0.5563, 0.4761, -2.045], ["Re", 0.5563, 0.5239, 2.045], ["O", 0.688, 0.4266, -3.565], ["O", 0.3892, 0.7497, -2.222], ["O", 0.3892, 0.2503, 2.222], ["O", 0.688, 0.5734, 3.565], ["F", 0.2435, 0.283, -2.222], ["F", 0.8621, 0.6163, -1.251], ["F", 0.6855, 0.1756, -1.189], ["F", 0.4053, 0.5, 0.0], ["F", 0.6855, 0.8244, 1.189], ["F", 0.8621, 0.3837, 1.251], ["F", 0.2435, 0.717, 2.222]], "relaxed_in": "r²SCAN+rVV10"}, "bulk_crystal": {"cell": {"a": 5.413, "b": 4.932, "c": 14.883, "beta": 105.39}, "sites": [["K", "2e", 0, 0.1629, 0.25], ["Re", "4g", 0.3737, 0.2563, 0.6085], ["O", "4g", 0.2502, 0.3907, 0.5028], ["O", "4g", 0.3615, 0.0926, 0.9032], ["F", "2f", 0.5, 0.8989, 0.25], ["F", "4g", 0.1183, 0.3799, 0.6682], ["F", "4g", 0.1736, 0.0564, 0.0941], ["F", "4g", 0.4501, 0.4386, 0.3351]], "relaxed_in": "r²SCAN+rVV10", "starting_structure": "a measured one from the Crystallography Open Database"}}, "ground_state": {"method": "r²SCAN+rVV10", "program": "dft", "energy_above_hull_meV_per_atom": 0, "magnetic_order": "none"}, "notes_on_the_results": {"notes": ["The layer's gap comes out indirect, with its valence top at Γ and its conduction bottom at X, but by under 0.1 eV, too little for the method to settle.", "In HSE06, by the DFT code, at the same positions and without spin–orbit coupling, the layer's gap is 5.09 eV, direct or nearly so. The crystal's gap in HSE06 is 4.80 eV.", "In the DFT code's r²SCAN+rVV10, the layer's gap is 3.74 eV with spin–orbit coupling and 3.82 eV without."]}, "run_times": {"this_property": ["r²SCAN+rVV10 single point, 3 runs (28 atoms, 50 k-points): 9 to 12 s each on 16 vCPUs (AMD EPYC), summing to 31 s.", "r²SCAN+rVV10 single point, 3 runs (14 atoms, cell with vacuum): from 16 s (25 k-points) to 17 s (18 k-points) on 4 vCPUs (AMD EPYC), summing to 49 s.", "r²SCAN+rVV10 relaxation in a fixed cell, 4 runs (14 atoms, 25 k-points, cell with vacuum): from 10 s (6 steps) to 13 s (8 steps) on 16 vCPUs (AMD EPYC), summing to 48 s.", "r²SCAN+rVV10 single point with band energies, 6 runs (14 atoms, cell with vacuum): from 11 s (24 k-points, bands at 33 k-points) to 16 s (24 k-points, bands at 63 k-points) on 16 vCPUs (AMD EPYC), summing to 81 s.", "HSE06 single point with band energies, 2 runs (bands at 1 k-point): 13 s (14 atoms, 12 k-points, cell with vacuum) and 21 s (28 atoms, 18 k-points) on 16 vCPUs (AMD EPYC).", "r²SCAN+rVV10+SOC single point with band energies (14 atoms, 18 k-points, bands at 14 k-points, cell with vacuum): 13 s on 16 vCPUs (AMD EPYC).", "Together these used 58 vCPU-minutes."]}}